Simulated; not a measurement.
{"formula": "InP", "space_group": "F-43m", "property": "self-trapping of a carrier as a small polaron", "of": {"carrier": "electron"}, "method": {"name": "r²SCAN+rVV10 supercell at one k-point, searched from several distortions in PBEsol, with the carrier's self-interaction avoided by taking its energy from an orbital of the distorted, neutral cell and its forces from a run with a twentieth of it", "program": "VASP 6.6.1, with our DFT code for the permittivities", "known_error": "In 34 cases in oxides and halides, of which only three were free holes, it agreed with measurement on whether a carrier traps itself."}, "notes": ["A starting distortion around a single atom was calculated for In, and for no other element."], "caution": "The crystal's structure or ground state is in some doubt; see the notes after the results.", "structure": {"cell": {"a": 5.886}, "sites": [["In", "4a", 0, 0, 0], ["P", "4c", 0.25, 0.25, 0.25]], "relaxed_in": "r²SCAN+rVV10", "starting_structure": "a measured one from the Crystallography Open Database"}, "values": {"trapping_energy_eV": 0.0}, "ground_state": {"method": "r²SCAN+rVV10", "program": "our DFT code", "energy_above_hull_meV_per_atom": 0, "magnetic_order": "none"}, "notes_on_the_results": {"notes": ["The supercell has 54 atoms, and its images lie 12.5 Å apart. In that cell, at one mean-value k-point, away from Γ, VASP relaxed two starting distortions with PBEsol, in which none bound the electron, and then the likeliest of them with r²SCAN+rVV10. In r²SCAN+rVV10, at that k-point, the undistorted cell's lowest empty orbital is 54% on P and 46% on In, counting only what lies within spheres about the atoms, which would miss much of it if it is s-like.", "No self-trapped electron was found. From the likeliest starting structure it spread too far to count as localised in both functionals, even when the forces that it exerts on the atoms were artificially increased. So the trapping energy is given as 0. A large polaron, wider than the cell, isn't ruled out.", "The remaining notes are on the crystal's structure and ground state.", "At its size, the gap in r²SCAN+rVV10 is typically 20 to 40% too narrow, by our tests, and can be under half the real one."]}, "run_times": {"this_property": ["Our DFT code, r²SCAN single point, 2 runs (2 atoms): 2 s (6×6×6 k-mesh) and 3 s (9×9×9 k-mesh) on 4 vCPUs (Intel Xeon).", "Our DFT code, r²SCAN single point with band energies, 2 runs (2 atoms, 6×6×6 k-mesh): 6 s (bands at 8 k-points) and 7 s (bands at 45 k-points) on 4 vCPUs (Intel Xeon).", "Our DFT code, r²SCAN DFPT Γ-point phonons, permittivity and Born charges with their ground state (2 atoms, 432 k-points, 2,000-point k-mesh for the density and further k-points of its own for the field's response): 14 s on 4 vCPUs (AMD EPYC).", "pydefect, finite-size charge corrections: 2 s on 4 vCPUs (Intel Xeon)."]}}